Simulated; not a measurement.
{"formula": "InF3", "space_group": "R-3c", "property": "Seebeck coefficient against doping and temperature", "of": {"carriers": "electrons"}, "method": {"name": "Boltzmann equation at a constant relaxation time, on r²SCAN's bands with spin–orbit coupling", "program": "The DFT code and BoltzTraP2 26.3.1"}, "notes": ["BoltzTraP2 interpolated the bands from 82 k-points that symmetry leaves distinct, and misses further points near the edges by about 2 meV.", "Each mass is that of one parabolic band with as many electrons and the same conductivity or Seebeck coefficient.", "The values without an axis are for grains of all orientations side by side.", "While one sign of carrier conducts, the coefficient depends on how the relaxation time changes with energy, and not on its length. The second set of values has scattering in proportion to the density of states, which in doped crystals missed measurements by more, nearly always falling short, and sometimes had the wrong sign.", "The highest power factor is sought among the dopings of 10¹⁷ to 10²¹ per cm³ that give the coefficient the carriers' own sign, and leave the Fermi level within 0.5 eV of the gap.", "Doping only moves the Fermi level in the static crystal's bands, which is crude at 10²¹ per cm³. Phonon drag and polarons are left out, and whether the crystal can be so doped or so heated isn't calculated.", "The remaining notes are on the crystal's structure and ground state.", "The gap of a halide in r²SCAN is typically 25 to 35% too narrow, by our tests."], "caution": "Some of these results are doubtful; see the notes after them.", "structure": {"cell": {"a": 5.294, "c": 14.604}, "sites": [["In", "6b", 0, 0, 0], ["F", "18e", 0.3667, 0, 0.25]], "relaxed_in": "r²SCAN", "starting_structure": "a measured one from the Crystallography Open Database"}, "values": {"net_doping_per_cm3": [1e+18, 1e+19, 1e+20, 1e+21], "seebeck_coefficient_microvolt_per_K": {"300 K": [-405, -214, -69, null], "600 K": [-495, -299, -125, null], "900 K": [-548, -351, -167, null]}, "seebeck_coefficient_with_scattering_by_density_of_states_microvolt_per_K": {"300 K": [-357, -172, -46, null], "600 K": [-448, -254, -90, null], "900 K": [-500, -304, -126, null]}, "seebeck_coefficient_by_axis_microvolt_per_K": {"a": {"300 K": [-405, -214, -69, null], "600 K": [-495, -299, -125, null], "900 K": [-548, -351, -167, null]}, "c": {"300 K": [-406, -214, -69, null], "600 K": [-495, -299, -125, null], "900 K": [-548, -352, -167, null]}}, "conductivity_over_relaxation_time_1e18_per_ohm_m_s": {"300 K": [0.055, 0.55, 5.4, null], "600 K": [0.054, 0.54, 5.3, null], "900 K": [0.054, 0.53, 5.3, null]}, "conductivity_over_relaxation_time_by_axis_1e18_per_ohm_m_s": {"a": {"300 K": [0.053, 0.53, 5.2, null], "600 K": [0.052, 0.52, 5.1, null], "900 K": [0.051, 0.51, 5.0, null]}, "c": {"300 K": [0.06, 0.6, 5.8, null], "600 K": [0.059, 0.59, 5.7, null], "900 K": [0.058, 0.58, 5.7, null]}}, "fermi_level_above_the_conduction_band_bottom_eV": {"300 K": [-0.06, 0.01, 0.15, null], "600 K": [-0.17, -0.04, 0.14, null], "900 K": [-0.3, -0.12, 0.11, null]}, "conductivity_mass_in_electron_masses": {"300 K": [0.51, 0.51, 0.52, null], "600 K": [0.52, 0.52, 0.53, null], "900 K": [0.53, 0.53, 0.54, null]}, "seebeck_mass_in_electron_masses": {"300 K": [0.5, 0.5, 0.51, null], "600 K": [0.51, 0.51, 0.51, null], "900 K": [0.51, 0.51, 0.51, null]}, "highest_power_factor_over_relaxation_time_1e10_W_per_m_K2_s": {"300 K": 3.0, "600 K": 8.3, "900 K": 15}, "doping_at_that_power_factor_per_cm3": {"300 K": 3e+19, "600 K": 9e+19, "900 K": 2e+20}, "seebeck_coefficient_at_that_power_factor_microvolt_per_K": {"300 K": -131, "600 K": -132, "900 K": -133}, "gap_of_these_bands_eV": 5.13}, "ground_state": {"method": "r²SCAN", "program": "dft", "energy_above_hull_meV_per_atom": 0, "magnetic_order": "none"}, "notes_on_the_results": {"notes": ["The bands have a gap of 5.13 eV, against a gap of 5.13 eV without spin–orbit coupling.", "Within 0.3 eV of their bottom, the conduction bands have minima at Γ (one valley).", "A null Seebeck coefficient at one doping is where the Fermi level would lie over 0.5 eV beyond the gap, which wasn't calculated."], "on_the_method": {"known_error": "In our only tests with gaps over 1 eV in r²SCAN, on three oxides and TiCoSb, whose gaps reach 2.2 eV, it fell short of all 14 measured coefficients, typically by a third."}}, "run_times": {"this_property": ["r²SCAN+SOC single point with band energies, 2 runs (8 atoms, 108 k-points): 5 s (bands at 44 k-points) and 8 s (bands at 58 k-points) on 16 vCPUs (AMD EPYC).", "r²SCAN+SOC single point with band energies (8 atoms, 108 k-points, bands at 16 k-points): 11 s on 4 vCPUs (Intel Xeon).", "BoltzTraP2, band interpolation and Boltzmann transport (8 atoms, 14 bands, 82 irreducible k-points): 12 s on 4 vCPUs (AMD EPYC).", "BoltzTraP2, band interpolation and search for valleys (8 atoms, 14 bands, 82 irreducible k-points): 3 s on 4 vCPUs (AMD EPYC).", "Together these used 5.2 vCPU-minutes."]}}